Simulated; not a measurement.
{"fragment": "CH3CHCH2", "formula": "C3H6", "face": "tetragonal MoSi₂(110)", "about": "Part of a network of reactions for the thermal atomic layer deposition of MoSi2 on itself. The slab was cut from the crystal at rev-vdW-DF2's lattice (a = 3.215, c = 7.867 Å), and is 6.8 Å thick, with its lowest 50% of atoms held and Mo and Si outermost. In rev-vdW-DF2 its surface energy is 8% above that of the lowest face that was tried, (112), at chemical potentials midway between those of the film's equilibria with its two neighbouring solids. In rev-vdW-DF2's tests of this slab with Cl, CO and an adatom, a finer k-mesh than the energies' moved an energy of adsorption by up to 0.005 eV (0.2%), a wider cell (where the site was the same) by 0.007 eV (0.3%), and more held layers by 0.04 eV (2.1%), where the percentages are of those energies' mean size. The film is taken to be this form of the crystal, though it may grow in another, or be amorphous.", "method": "Plane-wave PAW DFT. rev-vdW-DF2 made the structures and vibrations, from starts that learned potentials proposed, and r²SCAN+rVV10, optB88-vdW and RPBE are single points on those structures. optB88-vdW is close kin to rev-vdW-DF2, so their agreement shows little, and RPBE has no dispersion, so it binds large fragments too weakly. A star marks what is adsorbed. Each fragment is alone in its cell on a clean face, where a film that grows is crowded and rough. Energies are electronic, with no zero-point energy unless they say so. The slab is Mo28Si56, with its lowest 42 atoms held, in a cell of 1.25 nm² by 25 Å, with a dipole correction. Its k-mesh is 2×2 shifted for structures and 3×3 for energies, which are extrapolated from a Gaussian smearing of 0.2 eV. Each energy had a search for lower electronic states. rev-vdW-DF2's also tested for a magnet, and the other methods have spin only where it found one. Free molecules and solids were relaxed in rev-vdW-DF2 too, in cells and meshes of their own, and each method has one cutoff for them and the slab. Atoms count as bonded within 1.22 times the sum of their covalent radii plus 0.1 Å, and hollows of different stacking aren't told apart. Wavenumbers are with the slab held still, so by the reduced mass the stretch of a bond to one of its atoms is too low, by up to about half where that atom is much the lighter.", "search": "The learned potential PET-MAD relaxed 112 starts, which were made by docking it at random sites. It then tried 64 changes to the lowest. Another learned potential relaxed 144 more starts. DFT relaxed 5 of the proposed structures.", "known_errors": ["Against 9 binding energies of H, O and small molecules on Ru, Rh and Ir, derived from measurements, the mean absolute error was 0.33 eV (29% of the mean size) in rev-vdW-DF2, 0.49 (43%) in r²SCAN+rVV10, 0.33 (29%) in optB88-vdW and 0.29 (25%) in RPBE. In rev-vdW-DF2, all of them were too strong. RPBE's error is mostly that of NH₃ and two alkanes, which it binds too weakly or not at all. In rev-vdW-DF2, 7 differences between them of over 0.2 eV (0.61 on average) were 25% off, and 100% had the right sign. So rev-vdW-DF2 missed our pass mark (0.2 eV and 25%, with differences under 50% off and 85% right in sign). Trends between faces are barely tested. No measured case had a halogen, a precursor or a large ligand, or was on Mo or a compound.", "A random 75 early fragments were searched again, about three times as hard and from another seed. In rev-vdW-DF2 that found a state over 0.1 eV lower (3% of a mean formation energy) in 6 of them, by at most 0.8 eV. The larger ones among them had had about 50 to 65 starts on PET-MAD, where later ones have 112."], "adsorption_energy_eV": {"reaction": "CH3CHCH2(g) → CH3CHCH2*", "rev-vdW-DF2": -1.23, "r²SCAN+rVV10": -1.41, "optB88-vdW": -1.15, "RPBE": -0.16, "range": "1.25 eV, 127% of their mean size (0.26 eV without RPBE)", "signs": "agree"}, "formation_energy_eV": {"reaction": "3 CH4(g) → CH3CHCH2* + 3 H2(g)", "rev-vdW-DF2": 1.6, "r²SCAN+rVV10": 1.76, "optB88-vdW": 1.66, "RPBE": 2.88, "range": "1.28 eV, 65% of their mean size (0.16 eV without RPBE)", "signs": "agree"}, "desorption": {"about": "Whole, by detailed balance with an ideal gas, assuming that every collision sticks with no barrier, on 15 sites a nm². It may react sooner. The adsorbate's atoms vibrate harmonically on a rigid slab, with imaginary modes and those under 50 cm⁻¹ raised to that, which understates the entropy of what is loosely bound.", "°C": [200, 300, 400], "rev-vdW-DF2_zero_point_change_on_adsorbing_eV": -0.01, "free_energy_of_adsorption_at_10_Pa_eV": {"rev-vdW-DF2": [0.11, 0.39, 0.68], "r²SCAN+rVV10": [-0.07, 0.22, 0.5], "optB88-vdW": [0.2, 0.48, 0.77]}, "log10_rate_constant_per_s": {"rev-vdW-DF2": [5.2, 7.5, 9.1], "r²SCAN+rVV10": [3.4, 6.0, 7.8], "optB88-vdW": [6.2, 8.3, 9.8], "range": [2.8, 2.3, 2.0]}, "unbound_at_this_structure_or_too_weakly_bound_for_a_rate_in": ["RPBE"]}, "in_rev-vdW-DF2": {"bonded": "C to 1 Mo and 1 Si (×2); H to 1 Mo (×2)", "bonds_to_the_slab_Å": {"C1–Si(s)": [1.95], "C1–Mo(s)": [2.62], "H3–Mo(s)": [2.1], "C4–Si(s)": [1.96], "C4–Mo(s)": [2.67], "H5–Mo(s)": [2.07]}, "own_bonds_Å": {"C1–H2": 1.11, "C1–H3": 1.15, "C1–C4": 1.51, "C4–H5": 1.16, "C4–C6": 1.53, "C6–H7": 1.1, "C6–H8": 1.1, "C6–H9": 1.1}, "bader_charge_e": -1.29, "bader_charges_e": {"C1": -0.64, "H2": 0.03, "H3": -0.06, "C4": -0.57, "H5": -0.08, "C6": 0.02, "H7": 0.0, "H8": 0.0, "H9": 0.0}, "work_function_eV": {"clean": 4.45, "with_it": 4.11}, "d_band_centre_of_the_bonded_atoms_when_clean_eV": -0.11, "largest_move_of_a_slab_atom_Å": 0.17, "wavenumbers_cm-1": "107 171 221 254 292 373 450 568 679 875 910 982 1016 1061 1136 1158 1326 1349 1399 1424 1434 2322 2425 2900 2909 2975 2985", "poses_and_their_eV_above_it_on_the_structures_mesh": [["C to 1 Mo and 1 Si (×2); H to 1 Mo (×2)", 0.0], ["C to 1 Mo (×2)", 0.07]], "structure_Å": "C1 0.00 0.00 1.70; H2 -0.72 0.24 2.51; H3 0.19 -1.12 1.88; C4 1.33 0.73 1.74; H5 1.09 1.86 1.83; C6 2.25 0.44 2.92; H7 1.79 0.75 3.87; H8 3.22 0.96 2.82; H9 2.46 -0.64 2.98; Si(s) -0.76 0.59 0.01; Mo(s) 0.19 -1.91 -0.07; Si(s) 2.07 0.17 0.02; Mo(s) 1.11 2.68 -0.07"}, "run_times": ["a search for a fragment's poses with the learned potential PET-MAD (93 atoms): 341 s on 16 vCPUs (AMD EPYC).", "relaxations with a learned potential, and not DFT (93 atoms): 29 s on one shared H100.", "rev-vdW-DF2 relaxation of a slab, 6 runs (84 to 93 atoms): 23 to 508 s each on 16 vCPUs (AMD EPYC, Intel Xeon).", "rev-vdW-DF2 single point on a slab, with a search for lower electronic states, 4 runs (84 to 93 atoms): 23 to 313 s each on 16 vCPUs (AMD EPYC).", "r²SCAN+rVV10 single point on a slab, with a search for lower electronic states, 2 runs (84 to 93 atoms): 89 to 110 s each on 16 vCPUs (AMD EPYC).", "optB88-vdW single point on a slab, with a search for lower electronic states, 2 runs (84 to 93 atoms): 34 to 62 s each on 16 vCPUs (AMD EPYC).", "RPBE single point on a slab, with a search for lower electronic states, 2 runs (84 to 93 atoms): 37 to 128 s each on 16 vCPUs (AMD EPYC, Intel Xeon).", "rev-vdW-DF2 force constants of an adsorbate by finite differences in the DFT code, 2 runs (93 atoms): 366 to 1,276 s each on 16 vCPUs (AMD EPYC, Intel Xeon)."]}